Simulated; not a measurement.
{"formula": "Bi2CuF12", "space_group": "P-1", "property": "relaxed structure and formation energy", "method": {"name": "r²SCAN+U+rVV10 (U = 3 eV on Cu)", "program": "dft", "known_error": "On oxides, oxysalts and halides of mono- and divalent Cu in our tests, each left out of the fit of its elements' energies, it missed measured formation enthalpies by 0.02 eV per atom on average. Its competing phases and elements may have used one too. Put on one zero, their energies agreed within 0.13 meV per atom in nine of ten, but about one magnetic run in fifty ended in another state."}, "notes": ["A learned potential took the relaxation's first steps, and DFT finished it. No distortion of lower symmetry was looked for, except any that an order of spins or orbitals brings, so the crystal may be unstable against one.", "The values with spin–orbit coupling rest on a further run, with no atom moved and the spins started along c. All the others leave it out. In our tests on four compounds of Pb, formation energies lay 0.12 eV per atom below measured enthalpies on average without the coupling, and 0.03 below with it.", "The hull is built from a list of measured and predicted phases of these elements, in the same method. Most of those were relaxed by a learned potential and then loosely by DFT, which in a few left the potential's cell as it was.", "The energies of the metals with a U, and of O₂, F₂ and Cl₂, each have a shift that is fitted to measured formation enthalpies.", "A label such as F1 counts that element's sites, in the structure's order.", "The formation energy is relative to rhombohedral Bi, Cu's fitted energy and F₂'s fitted energy.", "Our list of phases has no other structure of this formula, so none was compared.", "Its gap is called direct or indirect in the zone of the magnetic cell, which is twice as large as the crystal's primitive cell and folds its bands.", "In our tests on five chlorides and bromides, the gap in r²SCAN with a U was up to 1.5 eV too narrow. We have tested no fluoride, whose gap may be several eV too narrow.", "r²SCAN+U+rVV10 can choose the wrong magnetic order, or give one to a crystal that really has none.", "Where Cu is beyond divalent, the gap and the moments can be false: r²SCAN with a U gave both to LaCuO₃, whose films are paramagnetic metals (Wang et al., arXiv:2504.07369, 2025)."], "caution": "Some of these results are doubtful; see the notes after them.", "structure": {"cell": {"a": 4.961, "b": 5.4, "c": 8.631, "alpha": 74.76, "beta": 89.17, "gamma": 63.81}, "sites": [["Bi", "2i", 0.22, 0.5183, 0.7249], ["Cu", "1a", 0, 0, 0], ["F", "2i", 0.1911, 0.243, 0.9422], ["F", "2i", 0.1843, 0.2489, 0.6201], ["F", "2i", 0.2182, 0.2468, 0.2815], ["F", "2i", 0.266, 0.7427, 0.875], ["F", "2i", 0.3024, 0.7584, 0.5354], ["F", "2i", 0.3323, 0.735, 0.2042]], "relaxed_in": "r²SCAN+U+rVV10 (U = 3 eV on Cu)", "before_relaxation": {"source": "a guess, made by putting other elements into another crystal's structure, and relaxing or resizing it with learned potentials", "space_group": "P-1", "cell": {"a": 5.12, "b": 5.396, "c": 8.905, "alpha": 76.38, "beta": 89.15, "gamma": 63.23}, "sites": [["Bi", "2i", 0.2113, 0.5194, 0.726], ["Cu", "1a", 0, 0, 0], ["F", "2i", 0.1648, 0.2549, 0.934], ["F", "2i", 0.1836, 0.2483, 0.6197], ["F", "2i", 0.2169, 0.2334, 0.2853], ["F", "2i", 0.237, 0.7609, 0.8757], ["F", "2i", 0.2998, 0.7503, 0.5453], ["F", "2i", 0.3581, 0.7255, 0.1914]]}}, "values": {"formation_energy_eV_per_atom": -1.968, "energy_above_hull_meV_per_atom": 0, "band_gap_eV": 2.11, "gap_is_direct": false, "least_direct_gap_eV": 2.13, "density_g_per_cm3": 5.92, "volume_Å3_per_atom": 13.26, "magnetic_order": "antiferromagnetic", "kind_of_order_is_decided_in_this_method": true, "net_moment_μB_per_formula_unit": 0.0, "formation_energy_with_spin_orbit_eV_per_atom": -1.9, "band_gap_with_spin_orbit_eV": 2.13, "dimensions_of_bonding": 2, "is_polar": false, "nearest_neighbours_Å": {"Cu–F": 1.9, "Bi–F": 1.96}, "neighbours": {"Bi": "6 F at 1.96 to 2.11 Å [BiF₆ octahedron, angles 81 to 100°]", "Cu": "6 F (2 at 1.90, 2 at 1.99 and 2 at 2.13 Å) [CuF₆ octahedron, uneven bonds]", "F1 and F4": "1 Cu at 1.90 to 1.99 Å and 1 Bi at 2.07 to 2.11 Å (Cu–F–Bi 135 to 137°)", "F2, F3 and F5": "1 Bi at 1.96 to 1.97 Å", "F6": "1 Bi at 2.02 Å and 1 Cu at 2.13 Å (Bi–F–Cu 144°)"}, "shortest_distances_of_other_pairs_Å": {"Bi–Cu": 3.71}, "lowest_mixture_of_other_formulas": [{"formula": "BiF5", "space_group": "I4/m", "share_of_atoms": 0.6, "formation_energy_eV_per_atom": -1.956, "structure_is_from": "the Materials Project"}, {"formula": "CuF3", "space_group": "R-3c", "share_of_atoms": 0.267, "formation_energy_eV_per_atom": -1.582, "structure_is_from": "our own calculations"}, {"formula": "BiF3", "space_group": "Pnma", "share_of_atoms": 0.133, "formation_energy_eV_per_atom": -2.649, "structure_is_from": "the Materials Project"}], "energy_above_that_mixture_meV_per_atom": -19}, "notes_on_the_results": {"notes": ["The strongest bonds, judged by their lengths, form layers, and the shortest contact between those is F–F at 2.79 Å.", "Occupations of the d shells' natural orbitals, out of 1 for each spin, with U = 3 eV on Cu: Cu, majority 1.00, 0.99 × 3, 0.98 and minority 1.00, 0.99 × 2, 0.98, 0.18.", "The electrons with a U may settle in several states, and this is the lowest that a search found in this cell."]}, "run_times": {"relaxation_and_ground_state": ["The learned potential PET-MAD, first guess at the structure, which DFT may not use (15 atoms): 10 s on 4 vCPUs (Intel Xeon).", "r²SCAN+U+rVV10 single point, 17 runs (spin-polarised): from 10 s (15 atoms, 60 k-points, light settings) to 23 s (30 atoms, 36 k-points, light settings) on 16 vCPUs (AMD EPYC), summing to 4.0 min.", "r²SCAN+U+rVV10 single point (15 atoms, 60 k-points, light settings): 15 s on 4 vCPUs (AMD EPYC).", "r²SCAN+U+rVV10 search for the lowest filling of the orbitals (15 atoms, 18 k-points, spin-polarised, light settings): 32 s on 4 vCPUs (AMD EPYC).", "r²SCAN+U+rVV10 search for the lowest filling of the orbitals (30 atoms, 12 k-points, spin-polarised, light settings): 26 s on 16 vCPUs (AMD EPYC).", "r²SCAN+U+rVV10 relaxation, 4 runs (spin-polarised): from 34 s (15 atoms, 224 k-points, 2 steps) to 73 s (30 atoms, 128 k-points, 2 steps) on 16 vCPUs (AMD EPYC), summing to 3.0 min.", "r²SCAN+U+rVV10 single point with band energies, 3 runs (30 atoms, spin-polarised): from 21 s (16 k-points, bands at 14 k-points) to 85 s (128 k-points, bands at 100 k-points) on 16 vCPUs (AMD EPYC), summing to 2.5 min.", "r²SCAN+U+rVV10+SOC single point with band energies (30 atoms, 16 k-points, bands at 14 k-points): 4.4 min on 16 vCPUs (AMD EPYC).", "Together these used 3.9 vCPU-hours."]}}